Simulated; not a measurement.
{"material": "amorphous Al₅₈La₃₆B₆ oxynitride with 39% N", "family": "silicate glasses and oxynitrides", "design": {"base": "Al", "second": "La", "second_percent": 36, "third": "B", "third_percent": 6, "fourth": null, "fourth_percent": 0, "nitrogen": 39}, "nominal_atomic_percent": {"Al": 25.72, "B": 2.66, "La": 15.96, "N": 21.71, "O": 33.95}, "method": "The learned potential PET-MAD-S 1.6 cooled 6 melts of about 97 atoms (starting temperature 4000 to 4400 K) at 110 to 120 K/ps, with its pressure corrected to DFT's, to 45% of their starting temperature, and then to 300 K in a few ps. r²SCAN+rVV10 then relaxed each glass's atoms and volume at 0 K. Springs kept the hot anions from pairing. So fast a quench leaves more disorder than a real glass has, and the composition may really crystallise or unmix. VASP then calculated the cells in r²SCAN+rVV10 at one k-point, without spin. A cell counts as relaxed if no force is over 0.15 eV/Å. A learned potential proposes how the ions follow a strain or a field, and directions in which it slides are pinned. That can leave one cell's modulus a fifth too high. The moduli are Voigt's averages, an upper bound. Neighbours are counted within 1.32 times the cation's usual distance to its three nearest anions, and their means are over the cations. The mean bond length averages each kind of bond's median. The formation energy is from the elements' crystals and molecules, whose runs had their own cutoff and k-meshes, with no correction. The electrons' responses are plain r²SCAN's. The spectrum is of independent electrons on a finer mesh, with the empty bands raised by HSE06's shift. Tauc's line is fitted where α is 30,000 to 200,000 per cm, and no gap is given where it ends well below the cells' lowest transitions. The index is at 633 nm, from ε∞ in a finite field, with that spectrum's dispersion.", "check_against_measurements": {"summary": "Against measurements on dense films and bulk glasses of oxides and oxynitrides, this method's mean error, and its root-mean-square error in a change, were: density 1% low and 5% (45 cases); Young's modulus 18% low and 21% (29 cases); index 1% high and 3% (34 cases); dielectric constant κ 3% low and 37% (76 cases); Tauc gap 13% low and 23% (31 cases, and 1 with no value). Over amorphous materials of all sorts, they were 1% high and 2% for 50 bond lengths, and 1% high and 13% for 53 coordination numbers. No formation energy or thermal conductivity was compared.", "properties": {"density": {"bar": "met", "least_change_taken_as_resolved": "12%"}, "Young's modulus": {"bar": "missed, with an error in a change of 21% (23% among films), against a bar of 11% and 64% for predicting no change", "least_change_taken_as_resolved": "26%"}, "refractive index": {"bar": "missed, with an error in a change of 4.1% among films, against a bar of 3.5% and 19% for predicting no change", "least_change_taken_as_resolved": "7%"}, "dielectric constant κ": {"bar": "missed, with an error in a change of 37% (45% among films), against a bar of 15% and 90% for predicting no change", "least_change_taken_as_resolved": "57%"}, "Tauc gap": {"bar": "missed, with an error in a change of 23%, against a bar of 9% and 39% for predicting no change", "least_change_taken_as_resolved": "26%"}, "mean bond length": {"bar": "missed, with an error in a change of 2.7% among films, against a bar of 2% and 22% for predicting no change", "least_change_taken_as_resolved": "4%"}, "mean coordination number": {"bar": "missed, with an error in a change of 13% (15% among films), against a bar of 10% and 69% for predicting no change", "least_change_taken_as_resolved": "17%"}}}, "caution": "Some of these results are doubtful; see the notes after them.", "density_g_per_cm3": {"mean": 4.565, "standard_error": 0.036, "cells": 6}, "youngs_modulus_gpa": {"mean": 106.918, "standard_error": 4.733, "cells": 6}, "refractive_index": {"mean": 2.043, "standard_error": 0.01, "cells": 4}, "static_dielectric_constant": {"mean": 17.837, "standard_error": 0.762, "cells": 4}, "tauc_gap_ev": {"mean": 4.002, "standard_error": 0.094, "cells": 4}, "mean_coordination": {"mean": 4.873, "standard_error": 0.056, "cells": 6}, "mean_bond_length_angstrom": {"mean": 2.155, "standard_error": 0.01, "cells": 6}, "formation_energy_ev_per_atom": {"mean": -2.56, "standard_error": 0.012, "cells": 6}, "reuss_lower_bound_on_youngs_modulus_gpa": 99.594, "neighbours": {"Al": {"N": {"number": 1.967, "median_distance_angstrom": 1.865}, "O": {"number": 2.087, "median_distance_angstrom": 1.788}}, "B": {"N": {"number": 2.0, "median_distance_angstrom": 1.439}, "O": {"number": 0.75, "median_distance_angstrom": 1.424}}, "La": {"N": {"number": 2.355, "median_distance_angstrom": 2.611}, "O": {"number": 4.204, "median_distance_angstrom": 2.493}}, "N": {"Al": {"number": 2.323, "median_distance_angstrom": 1.865}, "B": {"number": 0.252, "median_distance_angstrom": 1.439}, "La": {"number": 1.724, "median_distance_angstrom": 2.611}}, "O": {"Al": {"number": 1.581, "median_distance_angstrom": 1.788}, "B": {"number": 0.061, "median_distance_angstrom": 1.424}, "La": {"number": 1.975, "median_distance_angstrom": 2.493}}}, "spectrum": {"note": "Near and below the gap it includes the defect states that so fast a quench leaves.", "photon_energy_ev": [3.0, 3.5, 4.0, 4.5, 5.0, 5.5, 6.0, 6.5, 7.0], "epsilon_2": [0.0, 0.0, 0.027, 0.314, 0.821, 1.749, 2.557, 3.049, 3.536]}, "notes_on_the_results": {"known_limit": "Over the 6 cells of amorphous Al₅₈La₃₆B₆ oxynitride with 39% N, 4 of the 16 B atoms have only two neighbours. The learned potential's fast quench often leaves such atoms, so boron's coordination here, and the properties that depend on it, needn't be a real glass's. In the comparison with measurements, five of nine films with much La or Zr had a calculated κ of 1.6 to 1.8 times the measured one, though two of LaLuO₃ had a third too little. So a rise in κ that comes from adding either may not be real.", "remarks": ["HSE06's highest filled and lowest empty levels at Γ, which may be a defect's, lie 3.57, 4.04, 3.70, 3.74 eV apart in the cells. It puts the six levels on each side of the gap 0.97 eV further apart, on average, than r²SCAN does.", "Tauc's line is fitted to the cells' mean r²SCAN spectrum of independent electrons, raised by that much, where α is 30,000 to 200,000 cm⁻¹. α first reaches 10,000 cm⁻¹ at 4.25 eV and 100,000 cm⁻¹ at 5.10 eV.", "The cells' own indices are 2.037, 2.071, 2.025, 2.038, and those cells' mean density is 4.571 g/cm³."]}, "run_times": ["melt and quench on the learned potential PET-MAD-S 1.6 (with VASP's single points, to correct its pressure), 6 runs (97 to 99 atoms): 6,796 to 7,215 s each on 4 vCPUs (AMD EPYC).", "r²SCAN+rVV10 relaxation in VASP, 6 runs (97 to 99 atoms): 326 to 1,637 s each on 16 vCPUs (AMD EPYC, Intel Xeon).", "r²SCAN response to a field in VASP, 4 runs (97 atoms): 1,313 to 2,307 s each on 16 vCPUs (AMD EPYC, Intel Xeon).", "r²SCAN+rVV10 force constants in VASP, 4 runs (97 atoms): 756 to 905 s each on 16 vCPUs (AMD EPYC).", "r²SCAN+rVV10 elastic constants in VASP, 6 runs (97 to 99 atoms): 886 to 1,815 s each on 16 vCPUs (AMD EPYC).", "HSE06 levels in VASP, 4 runs (97 atoms): 156 to 326 s each on 16 vCPUs (AMD EPYC).", "r²SCAN optical spectrum in VASP, 4 runs (97 atoms): 703 to 1,294 s each on 16 vCPUs (AMD EPYC, Intel Xeon)."]}